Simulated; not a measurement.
{"formula": "Cs5TlPb8", "space_group": "R-3m", "property": "electric field gradients and quadrupole couplings", "method": {"name": "r²SCAN", "program": "dft", "known_error": "In our tests on 74 crystals, 83 quadrupole couplings of various elements lay typically 10% from the measured ones, and within 25% four times in five, though small ones can be far off."}, "notes": ["The gradients are for atoms at rest. Vzz is the tensor's principal value of largest size. A coupling is the size of eQVzz/h, for the isotope's tabulated quadrupole moment Q (Stone, IAEA, INDC(NDS)-0833, 2021). A site's number counts its element's sites in the structure's order.", "Spin–orbit coupling is left out, which can move the gradients at and beside Tl and Pb. In our tests it moved some heavy elements' by next to nothing, and Bi's in Bi₂Se₃ by over half.", "We haven't compared a gradient at Tl, Pb1 and Pb2 with measurement, so the known error doesn't cover it.", "The remaining notes are on the crystal's structure and ground state.", "The ground state's two gaps alone don't show whether spin–orbit coupling has inverted the bands.", "Without spin–orbit coupling, the gap in r²SCAN of a compound of Pb, Bi or Po can be far wider than the real one, as it is in PbTe and Bi₂Te₃."], "values": {"sites": {"Cs1": {"Vzz_1e21_V_per_m2": -2.2, "asymmetry": 0.0, "Vzz_axis": "along c", "isotope": "133Cs", "quadrupole_coupling_size_MHz": 0.182, "highest_NQR_line_MHz": 0.039}, "Cs2": {"Vzz_1e21_V_per_m2": 0.47, "asymmetry": 0.0, "Vzz_axis": "along c", "isotope": "133Cs", "quadrupole_coupling_size_MHz": 0.039, "highest_NQR_line_MHz": 0.008}, "Cs3": {"Vzz_1e21_V_per_m2": 4.09, "asymmetry": 0.0, "Vzz_axis": "along c (towards a neighbouring Pb)", "isotope": "133Cs", "quadrupole_coupling_size_MHz": 0.339, "highest_NQR_line_MHz": 0.073}, "Tl": {"Vzz_1e21_V_per_m2": -24.6, "asymmetry": 0.0}, "Pb1": {"Vzz_1e21_V_per_m2": 1.39, "asymmetry": 0.0}, "Pb2": {"Vzz_1e21_V_per_m2": 28.0, "asymmetry": 0.06}}}, "structure": {"cell": {"a": 7.384, "c": 39.935}, "sites": [["Cs", "3a", 0, 0, 0], ["Cs", "6c", 0, 0, 0.1795], ["Cs", "6c", 0, 0, 0.2797], ["Tl", "3b", 0, 0, 0.5], ["Pb", "6c", 0, 0, 0.376], ["Pb", "18h", 0.1487, 0.8513, 0.5648]], "relaxed_in": "r²SCAN", "starting_structure": "a calculated one, made by putting other elements into a structure from the Materials Project or the Crystallography Open Database and relaxing it with the learned potential PET-OMat"}, "ground_state": {"method": "r²SCAN", "program": "dft", "energy_above_hull_meV_per_atom": 14, "magnetic_order": "none"}, "run_times": {"this_property": ["r²SCAN single point with electric field gradients (14 atoms, 64 k-points): 31 s on 4 vCPUs (Intel Xeon)."]}}